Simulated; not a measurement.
{"material": "amorphous Hf₇₅Al₂₅ oxide", "nominal_atomic_percent": {"Al": 8.7, "Hf": 26.09, "O": 65.22}, "how_its_cells_were_made": "The learned potential PET-MAD-S 1.6 cooled 6 melts of about 100 atoms (starting temperature 4100 to 4500 K) at 90 to 99 K/ps, with its pressure corrected to DFT's, to 45% of their starting temperature, and then to 300 K in a few ps. VASP, in r²SCAN+rVV10 without spin, then relaxed each glass's atoms and volume at 0 K. Springs kept the hot anions from pairing. So fast a quench leaves more disorder than a real glass has, and the composition may really crystallise or unmix.", "cell": "Number 5 of 6. One cell's values scatter about the glass's.", "atoms_in_the_cell": {"Al": 10, "Hf": 26, "O": 67}, "structure": {"method": "A learned potential's quench, last relaxed in r²SCAN+rVV10 by our DFT code.", "cubic_cell_side_angstrom": 10.691, "positions_angstrom": {"Al": [[7.56, 1.17, 7.43], [9.8, 1.8, 1.46], [7.24, 1.68, 10.44], [6.21, 9.09, 2.32], [6.16, 3.23, 5.35], [6.95, 4.14, 8.17], [10.53, 2.19, 6.95], [0.41, 4.16, 1.36], [7.04, 4.22, 0.74], [3.74, 4.3, 1.48]], "Hf": [[4.93, 7.02, 7.56], [2.36, 1.68, 2.76], [1.97, 6.68, 2.74], [1.87, 2.26, 9.81], [9.08, 6.48, 2.67], [10.43, 7.82, 0.09], [5.48, 9.9, 9.8], [8.13, 7.3, 8.65], [2.97, 4.67, 5.09], [8.41, 5.92, 5.77], [3.08, 1.68, 6.18], [2.17, 9.76, 7.75], [10.68, 8.44, 5.79], [10.65, 3.6, 4.32], [9.96, 10.61, 9.28], [2.66, 7.12, 10.03], [0.32, 5.12, 7.88], [3.49, 9.55, 4.45], [3.55, 4.39, 8.57], [5.37, 6.48, 4.33], [5.48, 6.85, 0.54], [7.15, 8.83, 5.48], [10.62, 9.77, 2.7], [5.7, 1.45, 2.39], [8.38, 0.73, 4.3], [2.28, 9.92, 0.4]], "O": [[1.89, 2.86, 4.68], [7.96, 5.5, 1.48], [1.27, 1.13, 6.71], [0.51, 3.13, 8.45], [3.72, 10.54, 6.56], [4.24, 2.68, 2.27], [9.93, 6.47, 9.31], [4.41, 3.21, 5.62], [3.45, 0.91, 4.26], [6.99, 2.8, 6.92], [7.18, 2.59, 1.42], [7.43, 0.05, 6.11], [1.77, 5.49, 9.32], [7.15, 3.42, 9.76], [8.64, 8.01, 6.7], [9.73, 9.84, 4.62], [6.66, 1.97, 4.17], [6.68, 4.84, 4.88], [4.04, 6.24, 5.86], [1.99, 3.81, 2.08], [8.89, 0.53, 2.41], [6.16, 8.52, 8.37], [0.14, 10.02, 0.6], [5.43, 4.84, 1.02], [3.56, 10.38, 9.37], [0.43, 1.25, 2.67], [10.52, 6.49, 6.41], [6.47, 8.8, 0.58], [9.0, 8.86, 9.62], [8.96, 1.19, 10.59], [2.06, 10.05, 2.64], [0.09, 9.51, 7.51], [1.33, 8.61, 9.54], [9.35, 8.27, 1.73], [5.81, 7.36, 2.53], [1.91, 9.01, 5.71], [6.92, 6.38, 9.88], [6.82, 0.65, 8.91], [0.28, 2.79, 0.29], [10.27, 3.91, 6.33], [9.28, 1.24, 7.83], [4.06, 5.16, 3.44], [3.31, 3.64, 10.43], [6.53, 6.91, 6.27], [3.34, 7.73, 3.6], [3.24, 6.07, 1.12], [7.21, 9.73, 3.64], [1.22, 0.42, 9.3], [5.87, 0.73, 0.47], [5.38, 4.82, 7.79], [2.23, 4.75, 7.02], [7.93, 7.28, 4.23], [0.37, 7.86, 3.63], [5.19, 8.6, 5.12], [8.22, 5.3, 7.71], [9.71, 1.94, 5.14], [3.25, 2.45, 8.15], [1.32, 5.33, 4.16], [0.09, 5.91, 1.45], [2.54, 1.18, 0.77], [9.85, 3.41, 2.41], [4.9, 10.24, 2.66], [4.03, 8.49, 0.17], [9.39, 5.19, 4.19], [3.21, 7.96, 8.0], [1.57, 7.93, 1.09], [4.38, 6.23, 9.44]]}}, "density": {"method": "The volume that VASP's r²SCAN+rVV10 gave after the learned potential's quench.", "known_error": "It was 4% from the measured density (root mean square) in 45 oxide glasses and dense films.", "g_per_cm3": 8.13}, "thermal_conductivity": {"method": "Calculated by the harmonic theory of Allen and Feldman, in r²SCAN+rVV10 without spin, by our plane-wave PAW DFT code. That relaxed the cell's atoms again at its volume, to 0.003 eV/Å, and found its force constants by perturbation theory, at 500 eV and Γ. They were interpolated to 4×4×4 wavevectors, with the long-ranged forces of the Born charges. A mode's diffusivity sums its couplings to the others by the heat flux, and we gave that sum's delta function a Gaussian's standard deviation of 1.2 meV, which is four spacings of the lower half of the modes. The modes have Bose–Einstein statistics, and the structure is frozen at every temperature. Anharmonicity, the long free paths of sound waves, any electrons' heat and a film's interfaces are left out.", "known_error": "It usually reads low, and it failed its check on films. For about 55 bulk oxide glasses at room temperature, it gave a median 0.8 of the measured value, and 0.65 to 1.1 for eight in ten. About a quarter of those were measured as diffusivities, which we multiplied by our own heat capacities. For 19 oxide and nitride films the median was 0.8 too, but that range was 0.5 to 1.6, and it predicted the changes between one laboratory's films no better than assuming none. In–Zn and In–Ga–Zn oxides read 0.45 to 0.75, and no oxide of Hf or Zr could be checked. Other temperatures are nearly unchecked, and the cold values can be much lower still, as Si₃N₄'s was at 100 K.", "at_300_k_w_per_m_k": 0.867, "along_x_y_and_z_at_300_k_w_per_m_k": [0.8, 0.871, 0.931], "by_temperature_w_per_m_k": {"100 K": 0.384, "150 K": 0.555, "200 K": 0.691, "250 K": 0.793, "300 K": 0.867, "400 K": 0.963, "500 K": 1.02, "600 K": 1.05}}, "dielectric_response": {"method": "Perturbation theory in r²SCAN+rVV10 by our DFT code, on a shifted 2×2×2 mesh, with the ions' part from the harmonic modes at Γ. One soft mode can dominate that part in a cell.", "known_error": "These weren't themselves checked against measurements. In 356 oxide cells both constants were a median 2% above those of a method in VASP, whose static constant erred by about 25% against measured oxides. That one was 1.6 to 1.8 times too high for five of nine films with much La or Zr, and only 0.4 to 0.6 of the four highest measured constants, those of Nb₂O₅, SrTa₂O₆, LaLuO₃ and a bismuth borate.", "electronic_dielectric_constant": 4.03, "static_dielectric_constant": 18.2, "mean_born_charges_e": {"Al": 3.08, "Hf": 4.84, "O": -2.34}}, "run_times": ["r²SCAN+rVV10 relaxation, perturbation theory with a field and Allen–Feldman sums in our DFT code (103 atoms): 896 s on 16 vCPUs (AMD EPYC)."]}